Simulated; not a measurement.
{"formula": "MnAuSe2", "space_group": "R-3m", "property": "magnetocrystalline anisotropy and orbital moments", "method": {"name": "r²SCAN with spin–orbit coupling, in the projected form, by second variation, summed by tetrahedra", "program": "dft", "known_error": "On 20 ferromagnetic metals in our tests, given their measured structures and orders, it had the measured easy direction for 16 and the anisotropy constant within a factor of two for 10, but another order can reverse its sign. r²SCAN has no unique form for spins that can tilt. On 60 random magnets with small cells, in the DFT code but with smearing, older PAW data and coarser k-meshes, the spin–orbit part in its multicollinear form, which we trust less, differed from the projected form's by a median of 21%, and had the other sign for 6. In the projected form, second variation came within 10% of self-consistent runs for 56 of the 58 of those that had both."}, "notes": ["With so heavy an element, second variation can be a third off a self-consistent result.", "The anisotropy is for 0 K, and includes the dipolar energy. We haven't tested the orbital moments against measurements.", "The remaining notes are on the crystal's structure and ground state.", "Without a U, r²SCAN can turn an insulating sulfide or selenide with moments into a metal, as r²SCAN did GaV₄S₈ in our tests, though most such metals had no gap in HSE06 either.", "r²SCAN can give a metal moments that are too large, or that the real one lacks, and can choose the wrong order."], "caution": "The crystal's structure or ground state is in some doubt; see the notes after the results.", "structure": {"cell": {"a": 3.77, "c": 22.693}, "sites": [["Mn", "3a", 0, 0, 0], ["Au", "3b", 0, 0, 0.5], ["Se", "6c", 0, 0, 0.3939]], "relaxed_in": "r²SCAN", "starting_structure": "a calculated one from the Open Quantum Materials Database"}, "values": {"anisotropy_constant_MJ_per_m3": 1.95, "anisotropy_energy_meV_per_magnetic_atom": 1.1, "easy_axis": "c", "direction_is_clear_of_the_k_point_error": true, "orbital_moments_μB": {"spins along c": {"Mn": 0.037, "Se": 0.024}, "spins along a": {"Mn": 0.011, "Se": 0.005}}}, "ground_state": {"method": "r²SCAN", "program": "dft", "energy_above_hull_meV_per_atom": 54, "magnetic_order": "antiferromagnetic"}, "notes_on_the_results": {"notes": ["In the calculated order, spins are parallel out to 7.54 Å, and opposed in all of the Mn–Mn pairs at 7.87 Å and in all at 8.73 Å. The real crystal's pattern can be another.", "Spin–orbit coupling is added to the collinear state by second variation. In r²SCAN the spin moments within atomic spheres are Mn ±3.95, Se ±0.09 μB.", "The easy axis is c. Spins at right angles to it, along a, cost 1.13 meV per magnetic atom more, so K = 1.95 MJ/m³, to within about 0.05 from the k-points and how they are summed.", "In meV per magnetic atom, the energy along a less that along c is made of +1.32 from spin–orbit coupling in second variation with smearing, −0.06 from removing the smearing and −0.13 from the dipolar fields between the atoms (without a sample's shape). Half the change in each element's spin–orbit energy is Mn −0.17, Au +0.51, Se +0.96. That splits what two elements cause together equally between them, and would add up to the first part if second order were exact.", "Orbital moments are means over a site's atoms, projected on orthogonalised (Löwdin) atomic orbitals, in second variation, and positive where parallel to the atom's spin.", "The dipolar part is summed over the spin density of the run without spin–orbit coupling. It leaves out each atom's field on itself, taking an atom to be all the points that lie nearest to it.", "In its projected form, r²SCAN sees the spin density only along the direction that is being tested, so a tilt of the spins away from that direction has no exchange field.", "The finest k-mesh has 5,400 points. The directions' energies are summed on it by tetrahedra, which have no smearing but converge more slowly with the k-mesh. The density, the spin and orbital moments and the elements' shares have a Gaussian smearing of 0.1 eV. The PAW data and the cutoff, of 528 eV, are the defaults of the DFT code.", "The remaining notes are on the crystal's structure and ground state.", "The Mn ions lie on a symmetry axis and, by a rough count from the net moment, may have their d level partly filled, and no run started from a Jahn–Teller distortion that alternates from ion to ion. So r²SCAN could have missed a gap that needs such a distortion, or an order of the orbitals or charges."]}, "run_times": {"this_property": ["r²SCAN single point (8 atoms, 200 k-points, spin-polarised): 38 s on 4 vCPUs (Intel Xeon).", "NumPy and SciPy, dipolar sum over the spin density: 6 s on 4 vCPUs (Intel Xeon).", "r²SCAN single point with force-theorem magnetic anisotropy, continued from the converged state, 3 runs (8 atoms, 200 k-points, spin-polarised): from 2.3 min to 4.7 min (5,400-point k-mesh for the non-self-consistent bands) on 4 vCPUs (Intel Xeon), summing to 10 min.", "Together these used 43 vCPU-minutes."]}}